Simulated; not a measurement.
{"step": "Al(CH3)* → Al* + CH3*", "face": "D0₂₃-ZrAl₃(110)", "about": "Part of a network of reactions for the thermal atomic layer deposition of ZrAl3 on itself. The slab was cut from the crystal at rev-vdW-DF2's lattice (a = 4.007, c = 17.296 Å), and is 8.6 Å thick, with its lowest 57% of atoms held and Al outermost. In rev-vdW-DF2 it had the lowest surface energy of 26 endings of 5 low-index faces that aren't polar, each in its smallest cell, at chemical potentials midway between those of the film's equilibria with its two neighbouring solids. In rev-vdW-DF2's tests of this slab with Cl, CO and an adatom, a finer k-mesh than the energies' moved an energy of adsorption by up to 0.03 eV (1.9%), a wider cell (where the site was the same) by 0.01 eV (0.7%), and more held layers by 0.05 eV (3.6%), where the percentages are of those energies' mean size. The film is taken to be this form of the crystal, though it may grow in another, or be amorphous.", "method": "Plane-wave PAW DFT in our DFT code. rev-vdW-DF2 made the structures and vibrations, from starts that learned potentials proposed, and r²SCAN+rVV10, optB88-vdW and RPBE are single points on those structures. optB88-vdW is close kin to rev-vdW-DF2, so their agreement shows little, and RPBE has no dispersion, so it binds large fragments too weakly. A star marks what is adsorbed. Each fragment is alone in its cell on a clean face, where a film that grows is crowded and rough. Energies are electronic, with no zero-point energy unless they say so. The slab is Al66Zr18, with its lowest 48 atoms held, in a cell of 1.47 nm² by 25 Å, with a dipole correction. Its k-mesh is 2×2 shifted for structures and 3×3 shifted for energies, which are extrapolated from a Gaussian smearing of 0.2 eV. Each energy had a search for lower electronic states. rev-vdW-DF2's also tested for a magnet, and the other methods have spin only where it found one. Wavenumbers are with the slab held still, so by the reduced mass the stretch of a bond to one of its atoms is too low, by up to about half where that atom is much the lighter. Reactants and products are each at their lowest found, and apart, from runs that aren't among those timed here. Atoms count as bonded within 1.22 times the sum of their covalent radii plus 0.1 Å, and hollows of different stacking aren't told apart.", "search": "The learned potential PET-MAD began 18 scans and 40 guesses with the bonds half made, and refined the lowest, which it also tried at 24 other places. Another learned potential climbed from 32 copies of the lowest tops. DFT tried 3 of the lowest paths, and a lower one may exist. Moves between sites and conformers are taken to be faster than the step. One calculator jumped between all these structures, which is the likely cause of any warning on its trajectory's energy.", "known_errors": ["Against 15 barriers of small molecules on Ru, Rh, Ir and NiAl, derived from measurements (three are those of functionals that match molecular beams, one of them RPBE), the mean absolute error was 0.41 eV (46% of the mean size) in rev-vdW-DF2, 0.50 (55%) in r²SCAN+rVV10, 0.35 (39%) in optB88-vdW and 0.16 (18%) in RPBE. On average rev-vdW-DF2 put the 7 from the gas 0.56 eV (77%) too low, the 5 splittings on the surface 0.29 eV (31%) too low and the 3 recombinations 0.28 eV (22%) too high. In rev-vdW-DF2, 29 differences between them of over 0.2 eV (0.87 on average) were 58% off, and 86% had the right sign. So rev-vdW-DF2 missed our pass mark (0.2 eV and 25%, with differences under 50% off and 85% right in sign). RPBE met it. Trends between faces are barely tested. No measured case had a halogen, a precursor or a large ligand, or was on Mo or a silicide.", "In all 26 whole reactions that were checked against tabulated enthalpies (of metal halides, carbonyls and RuO₄), all four methods put the way from the gaseous precursor to the film too far uphill, by a mean 1.6 to 1.9 eV a molecule (47% to 57% of the mean size). Their spread doesn't show this error, and how it's shared among the steps is unknown.", "A random 162 steps were searched again on PET-MAD alone, about three times as hard and from another seed. In rev-vdW-DF2 its top was over 0.1 eV lower (about 14% of a typical barrier) in 24, and that much higher in 11. Only 10 of the lower ones were converged saddles that lead to the products, and those were at most 0.5 eV lower.", "As a test of the program alone, VASP made r²SCAN+rVV10 single points on the same structures for 1099 steps of smaller fragments without spin. Its barriers differed from our DFT code's by a mean 0.004 eV (0.6% of their mean size), and by at most 0.03."], "outcome": "The top is a saddle that was converged on DFT's forces, with a negative curvature along its mode. DFT relaxations from its two sides gave the structures before and after it. Those could stop at 0.05 eV/Å, so either may be a shelf and no true minimum.", "top_above_the_reactants_eV": {"rev-vdW-DF2": 0.81, "r²SCAN+rVV10": 0.9, "optB88-vdW": 0.82, "RPBE": 0.91, "range": "0.10 eV, 12% of their mean size (0.09 eV without RPBE)"}, "reaction_energy_eV": {"rev-vdW-DF2": 0.13, "r²SCAN+rVV10": 0.23, "optB88-vdW": 0.11, "RPBE": 0.17, "range": "0.12 eV, 75% of their mean size (0.12 eV without RPBE)", "signs": "agree"}, "rates": {"about": "By transition-state theory, at kT/h over the highest in free energy of the top and the two sides, with no tunnelling, diffusion or count of equivalent paths. Where two fragments meet, a constant is per site, and is to be multiplied by both coverages. The adsorbate's atoms vibrate harmonically on a rigid slab, with imaginary modes and those under 50 cm⁻¹ raised to that, which understates the entropy of what is loosely bound.", "°C": [200, 300, 400], "forward": {"rev-vdW-DF2_zero_point_change_to_the_top_eV": -0.04, "rev-vdW-DF2_prefactor_over_the_top_at_300_°C_per_s": "9.5e+11", "log10_rate_constant_per_s": {"rev-vdW-DF2": [3.8, 5.2, 6.2], "r²SCAN+rVV10": [2.8, 4.4, 5.5], "optB88-vdW": [3.6, 5.1, 6.1], "RPBE": [2.7, 4.3, 5.5], "range": [1.1, 0.9, 0.7], "range_without_RPBE": [1.0, 0.8, 0.7]}}, "backward": {"rev-vdW-DF2_zero_point_change_to_the_top_eV": -0.02, "rev-vdW-DF2_prefactor_over_the_top_at_300_°C_per_s": "1.4e+12", "log10_rate_constant_per_s": {"rev-vdW-DF2": [5.2, 6.4, 7.3], "r²SCAN+rVV10": [5.3, 6.5, 7.3], "optB88-vdW": [4.8, 6.1, 7.0], "RPBE": [4.5, 5.9, 6.8], "range": [0.8, 0.6, 0.5], "range_without_RPBE": [0.5, 0.4, 0.3]}}}, "in_rev-vdW-DF2": {"apart": {"Al(CH3)*": "Al to 5 Al", "Al*": "Al to 5 Al", "CH3*": "C to 1 Al"}, "along_the_path": {"before": {"eV_against_the_top_on_the_structures_mesh": -0.81, "parting_Al1–C2_Å": 1.98, "bonded": "Al to 5 Al"}, "top": {"eV_against_the_top_on_the_structures_mesh": 0.0, "parting_Al1–C2_Å": 2.36, "bonded": "Al to 5 Al; C to 1 Al"}, "after": {"eV_against_the_top_on_the_structures_mesh": -0.37, "parting_Al1–C2_Å": 3.54, "bonded": "Al to 5 Al; C to 1 Al"}}, "at_the_top": {"bonds_to_the_slab_Å": {"Al1–Al(s)": [2.58, 2.69, 2.69, 2.88, 2.96], "C2–Al(s)": [2.17]}, "own_bonds_Å": {"Al1–C2": 2.36, "C2–H3": 1.1, "C2–H4": 1.11, "C2–H5": 1.1}, "bader_charge_e": -0.5, "bader_charges_e": {"Al1": 0.31, "C2": -0.85, "H3": 0.01, "H4": 0.02, "H5": 0.01}, "work_function_eV": {"clean": 4.21, "with_it": 4.1}, "largest_move_of_a_slab_atom_Å": 0.43, "wavenumbers_cm-1": "207i 109 112 137 184 227 350 441 649 1166 1370 1385 2846 2936 2994", "structure_Å": "Al1 0.00 0.00 1.03; C2 0.35 -2.10 2.06; H3 -0.66 -2.00 2.50; H4 0.57 -3.19 2.11; H5 1.09 -1.64 2.73; Al(s) 0.13 0.16 -1.54; Al(s) -2.43 0.65 0.07; Al(s) -0.42 2.66 0.00; Al(s) 0.66 -2.37 -0.07; Al(s) 2.64 -0.32 -0.26"}}, "run_times": ["a search for a fragment's poses with the learned potential PET-MAD (89 atoms): 274 s on 16 vCPUs (Intel Xeon).", "a search for a step's saddles with the learned potential PET-MAD (89 atoms): 1,243 s on 16 vCPUs (Intel Xeon).", "rev-vdW-DF2 search for a saddle and its ends in our DFT code, with the learned potential PET-MAD choosing the steps (89 atoms): 1,056 s on 16 vCPUs (Intel Xeon).", "rev-vdW-DF2 relaxation of a slab in our DFT code (84 atoms): 34 s on 16 vCPUs (Intel Xeon).", "rev-vdW-DF2 single point on a slab in our DFT code, with a search for lower electronic states, 3 runs (84 to 89 atoms): 63 to 438 s each on 16 vCPUs (AMD EPYC, Intel Xeon).", "r²SCAN+rVV10 single point on a slab in our DFT code, with a search for lower electronic states, 2 runs (84 to 89 atoms): 99 to 232 s each on 16 vCPUs (AMD EPYC, Intel Xeon).", "optB88-vdW single point on a slab in our DFT code, with a search for lower electronic states, 2 runs (84 to 89 atoms): 43 to 56 s each on 16 vCPUs (AMD EPYC).", "RPBE single point on a slab in our DFT code, with a search for lower electronic states, 2 runs (84 to 89 atoms): 31 to 44 s each on 16 vCPUs (AMD EPYC, Intel Xeon).", "searches for saddles and their ends with a learned potential, and not DFT (89 atoms): 17 s on one shared H100.", "rev-vdW-DF2 force constants of an adsorbate by finite differences in our DFT code (89 atoms): 401 s on 16 vCPUs (Intel Xeon)."]}